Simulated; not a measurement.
{"formula": "YCu2Si2", "space_group": "P4/nmm", "property": "relaxed structure and formation energy", "method": {"name": "r²SCAN", "program": "dft", "known_error": "On alloys and other crystals with few anions or none in our tests, it missed measured formation enthalpies by 0.05 eV per atom and volumes by 1.5% on average. Its competing phases and elements may have used any of our builds. Put on one zero, their energies agreed within 0.13 meV per atom in nine of ten, but about one magnetic run in fifty ended in another state."}, "notes": ["A learned potential took the relaxation's first steps, and DFT finished it. No distortion of lower symmetry was looked for, except any that an order of spins or orbitals brings, so the crystal may be unstable against one.", "The hull is built from a list of measured and predicted phases of these elements, in the same method. Most of those were relaxed by a learned potential and then loosely by DFT, which in a few left the potential's cell as it was.", "In our tests the cohesive energies of 22 transition metals missed by 0.4 eV per atom on average, and a compound carries its elements' errors in proportion.", "The states at the Fermi level are averaged over about 0.1 eV.", "A label such as Cu1 counts that element's sites, in the structure's order.", "The formation energy is relative to hcp Y (ferromagnetic in r²SCAN, unlike the real metal; the moments lower that metal by about 40 meV per Y atom), fcc Cu and diamond Si."], "values": {"formation_energy_eV_per_atom": -0.558, "energy_above_hull_meV_per_atom": 74, "cohesive_energy_eV_per_atom": 4.81, "band_gap_eV": 0.0, "states_at_fermi_level_per_eV_per_atom": 0.32, "unenhanced_sommerfeld_coefficient_mJ_per_K2_per_mol_of_atoms": 0.76, "density_g_per_cm3": 5.8, "volume_Å3_per_atom": 15.6, "magnetic_order": "none", "dimensions_of_bonding": 3, "is_polar": false, "nearest_neighbours_Å": {"Cu–Si": 2.33, "Y–Si": 3.04}, "neighbours": {"Y": "8 Si (4 at 3.04 and 4 at 3.19 Å) and 8 Cu (4 at 3.05 and 4 at 3.15 Å) [1 more Si at 3.73 Å]", "Cu1": "4 Si at 2.37 Å, 4 Cu at 2.81 Å and 4 Y at 3.15 Å", "Cu2": "5 Si (1 at 2.33 and 4 at 2.38 Å) and 4 Y at 3.05 Å", "Si1": "4 Cu at 2.38 Å, 4 Si at 2.81 Å and 4 Y at 3.19 Å [distorted cuboctahedron]", "Si2": "5 Cu (1 at 2.33 and 4 at 2.37 Å) and 4 Y at 3.04 Å"}, "shortest_distances_of_other_pairs_Å": {"Y–Y": 3.98}, "lowest_mixture_of_other_formulas": [{"formula": "YCu4Si3", "space_group": "P4/mmm", "share_of_atoms": 0.457, "formation_energy_eV_per_atom": -0.382, "structure_is_from": "Alexandria"}, {"formula": "Y2CuSi3", "space_group": "Fmmm", "share_of_atoms": 0.343, "formation_energy_eV_per_atom": -0.8, "structure_is_from": "OQMD"}, {"formula": "YCu4Si2", "space_group": "Cmmm", "share_of_atoms": 0.2, "formation_energy_eV_per_atom": -0.416, "structure_is_from": "Alexandria"}], "energy_above_that_mixture_meV_per_atom": -26}, "structure": {"origin_choice": 2, "cell": {"a": 3.979, "c": 9.851}, "sites": [["Y", "2c", 0.25, 0.25, 0.2474], ["Cu", "2a", 0.75, 0.25, 0], ["Cu", "2c", 0.25, 0.25, 0.632], ["Si", "2b", 0.75, 0.25, 0.5], ["Si", "2c", 0.25, 0.25, 0.8685]], "relaxed_in": "r²SCAN", "before_relaxation": {"source": "a calculated one from the Alexandria database", "space_group": "P4/nmm", "origin_choice": 2, "cell": {"a": 4.006, "c": 9.902}, "sites": [["Y", "2c", 0.25, 0.25, 0.2489], ["Cu", "2a", 0.75, 0.25, 0], ["Cu", "2c", 0.25, 0.25, 0.6324], ["Si", "2b", 0.75, 0.25, 0.5], ["Si", "2c", 0.25, 0.25, 0.8679]]}}, "notes_on_the_results": {"notes": ["The crystal lies 74 meV per atom above another structure of this formula, one from the Materials Project in space group I4/mmm. That structure has a formation energy of −0.632 eV per atom and 15.6 Å³ per atom, and is listed with 5 atoms in its primitive cell. On its own mesh of k-points, that structure's gap is zero in r²SCAN. The Materials Project or the COD lists a sample in that space group.", "No lower state came from starting with parallel spins."]}, "run_times": {"relaxation_and_ground_state": ["The learned potential PET-MAD, first guess at the structure, which DFT may not use (10 atoms): 13 s on 4 vCPUs (AMD EPYC).", "r²SCAN single point, 5 runs (10 atoms): from 18 s (64 k-points, spin-polarised) to 29 s (196 k-points, spin-polarised, light settings) on 4 vCPUs (Intel Xeon), summing to 1.7 min.", "r²SCAN relaxation (10 atoms, 256 k-points, 6 steps): 49 s on 4 vCPUs (Intel Xeon).", "r²SCAN relaxation (10 atoms, 588 k-points, 5 steps): 20 s on 16 vCPUs (Intel Xeon).", "r²SCAN single point with band energies (10 atoms, 294 k-points, bands at 149 k-points): 9 s on 16 vCPUs (Intel Xeon).", "Together these used 19 vCPU-minutes."]}}